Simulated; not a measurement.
{"material": "Ti₂Pd on O-terminated diamond(110)", "family": "contacts to diamond", "design": {"semiconductor": "diamond", "face": "(110)", "contact": "Ti2Pd", "termination": "O"}, "name": "Ti₂Pd on O-terminated diamond(110)", "semiconductor": "diamond", "semiconductor_face": "(110)", "contact": "Ti2Pd", "contact_structure": "relaxed from COD 1522585", "contact_space_group": "I4/mmm", "spin": "none, so any magnetic order is left out", "terminating_element": "O", "segregated_element": null, "method": "Periodic cells of alternating semiconductor and contact, each with two interfaces and its own orientation of the contact, which takes the strain. The learned potential PET-MAD chose each cell's endings and arrangement. Our DFT code then relaxed all but the semiconductor's middle in r²SCAN (PAW, 480 eV). A barrier joins r²SCAN's Fermi level to the bulk's HSE06 band edges through the electrostatic potential in that middle, with spin–orbit coupling in the valence edge. It and the interface energy are means of the cell's two interfaces. The interface energy is against the bulk semiconductor and the strained contact, whose strain energy is the learned potential's, at the chemical potentials given, which are in the middle of any range that is left free, and against the pure element for any added atoms. That with no reservoir has each cell at the potentials that favour it least, of those that the two crystals allow. A relaxation has settled once its forces are under 0.12 eV/Å and the next step promises under 0.03 eV, or once they are under 0.35 eV/Å and two steps have gained under 0.03 eV.", "check_against_measurements": {"summary": "This method failed its comparison with measurements on such contacts. Against published hole barriers of 38 contacts on bare or terminated diamond, it was 0.62 eV off (root mean square), and 0.31 eV too high on average. The difference between two contacts or terminations was 0.66 eV off, which ties with the 0.67 eV of predicting none. Compounds and interface energies are unchecked. That comparison came before terminated faces were made to keep their order, and a rerun of most of those cases was no better. The calculated gap is 5.30 eV, against a measured 5.47 (as quoted by Baumann and Nemanich, Journal of Applied Physics 83, 2072, 1998). So these values are this method's, and aren't known to be a real contact's.", "properties": {}}, "notes": ["with one cell, the barrier is that of the arrangement found, and another search could give a different one", "the interface energy includes the added atoms' binding, against their own gas or crystal, so it can be negative", "every interface is clean and at 0 K; the search lets the outer 3 to 4 Å of each crystal mix, which for a reactive metal can take up most or all of the contact, as that may be only 11 Å thick", "the search is short and can miss the lowest arrangement, and the barriers have no image lowering or band bending", "the k-mesh is shifted to leave out the zone's centre, so states at a band's very edge aren't sampled; a negative barrier means that the Fermi level lies in the band, and its size is rough", "VASP supplied the band edges' small steps from the k-mesh to the true extrema, and the spin–orbit shift", "each face has one terminating atom for each of its outer atoms, and the search favoured arrangements that keep that layer on it under the contact"], "electron_barrier_eV": 2.57, "hole_barrier_eV": 2.73, "hse06_band_gap_eV": 5.3, "interface_energy_J_per_m2": -4.81, "interface_energy_with_no_reservoir_J_per_m2": -4.81, "values_are": "means over the cells", "cells_without_a_result": 0, "barrier_standard_error_eV": 0.52, "barrier_standard_error_is": "from the 0.52 eV by which such a contact's cells usually scatter", "chemical_potentials_against_the_elements_eV": {"C": 0.0, "Ti": -0.35, "Pd": -0.7}, "cells": [{"contact_face": "(001)", "contact_strains_percent": [-0.6, -6.3], "area_angstrom2": 53.8, "formula": "C180O24Pd18Ti36", "electron_barrier_eV": 2.57, "hole_barrier_eV": 2.73, "interface_energy_J_per_m2": -4.81, "rough_electron_barriers_at_the_semiconductors_upper_and_lower_faces_from_the_field_in_its_middle_eV": [2.4, 2.73], "k_mesh": [6, 2, 1], "largest_force_eV_per_angstrom": 0.258, "relaxation_settled": true, "thickest_mixed_layer_angstrom": 0.0, "contact_atoms": 54, "contact_atoms_over_3.6_angstrom_from_the_semiconductors": 42, "structure_from_the_learned_potential": {"lattice_angstrom": [[2.518, 3.561, 0.0], [-10.071, 7.121, 0.0], [2.775, -3.549, 37.025]], "species": ["Pd", "Pd", "Pd", "Pd", "Pd", "Pd", "Ti", "Ti", "Ti", "Ti", "Ti", "Ti", "O", "O", "O", "O", "O", "O", "O", "O", "O", "O", "O", "O", "C", "C", "C", "C", "C", "C", "C", "C", "C", "C", "C", "C", "C", "C", "C", "C", "C", "C", "C", "C", "C", "C", "C", "C", "C", "C", "C", "C", "C", "C", "C", "C", "C", "C", "C", "C", "C", "C", "C", "C", "C", "C", "C", "C", "C", "C", "C", "C", "C", "C", "C", "C", "C", "C", "C", "C", "C", "C", "C", "C", "C", "C", "C", "C", "C", "C", "C", "C", "C", "C", "C", "C", "C", "C", "C", "C", "C", "C", "C", "C", "C", "C", "C", "C", "C", "C", "C", "C", "C", "C", "C", "C", "C", "C", "C", "C", "C", "C", "C", "C", "C", "C", "C", "C", "C", "C", "C", "C", "C", "C", "C", "C", "C", "C", "C", "C", "C", "C", "C", "C", "C", "C", "C", "C", "C", "C", "C", "C", "C", "C", "C", "C", "C", "C", "C", "C", "C", "C", "C", "C", "C", "C", "C", "C", "C", "C", "C", "C", "C", "C", "C", "C", "C", "C", "C", "C", "C", "C", "C", "C", "C", "C", "C", "C", "C", "C", "C", "C", "C", "C", "C", "C", "C", "C", "C", "C", "C", "C", "C", "C", "O", "O", "O", "O", "O", "O", "O", "O", "O", "O", "O", "O", "Ti", "Ti", "Ti", "Ti", "Ti", "Ti", "Pd", "Pd", "Pd", "Pd", "Pd", "Pd", "Ti", "Ti", "Ti", "Ti", "Ti", "Ti", "Ti", "Ti", "Ti", "Ti", "Ti", "Ti", "Pd", "Pd", "Pd", "Pd", "Pd", "Pd", "Ti", "Ti", "Ti", "Ti", "Ti", "Ti", "Ti", "Ti", "Ti", "Ti", "Ti", "Ti"], "cartesian_positions_angstrom": [[-2.547, 4.984, -12.689], [-5.922, 7.317, -12.552], [0.867, 2.665, -12.544], [-8.818, 6.771, -12.518], [-2.104, 2.014, -12.549], [-5.507, 4.396, -12.525], [-4.068, 6.07, -10.831], [-0.986, 3.902, -10.803], [-0.358, 1.018, -10.637], [-7.566, 8.592, -10.623], [-3.858, 3.171, -10.652], [-7.268, 5.286, -10.51], [-7.467, 6.938, -9.639], [-4.999, 6.994, -9.578], [-2.36, 3.277, -9.574], [-3.906, 4.816, -9.51], [0.034, 3.216, -9.521], [-7.668, 10.273, -9.52], [-8.95, 8.536, -9.369], [-1.165, 5.121, -9.39], [-2.718, 6.639, -9.407], [-6.22, 8.762, -9.231], [-1.276, 1.528, -9.196], [-6.171, 5.218, -9.114], [-7.53, 7.175, -8.209], [-2.475, 3.636, -8.212], [-3.796, 4.411, -8.19], [-8.843, 7.945, -8.14], [-5.021, 7.196, -8.162], [-0.009, 3.586, -8.158], [-1.234, 4.502, -8.147], [2.491, 3.526, -8.145], [-2.556, 7.123, -8.116], [-6.276, 8.023, -8.086], [1.254, 4.405, -8.056], [-6.274, 4.458, -8.024], [-2.501, 2.67, -6.953], [-3.785, 5.345, -6.954], [-5.031, 6.22, -6.943], [1.245, 1.762, -6.929], [-7.549, 6.216, -6.944], [-0.01, 2.637, -6.939], [-7.563, 9.74, -6.931], [-1.248, 5.374, -6.932], [-2.525, 6.205, -6.926], [-6.29, 8.906, -6.886], [-1.263, 1.774, -6.889], [-6.29, 5.358, -6.859], [-2.516, 3.577, -5.69], [-3.784, 4.448, -5.68], [-7.556, 7.131, -5.683], [-8.822, 8.007, -5.663], [-1.257, 4.464, -5.674], [-5.036, 7.131, -5.667], [-7.563, 10.678, -5.673], [-0.004, 3.569, -5.677], [-6.294, 8.019, -5.644], [-2.525, 7.121, -5.669], [-1.264, 0.895, -5.64], [-6.298, 4.459, -5.631], [-3.78, 5.344, -4.411], [-2.522, 2.675, -4.417], [-7.553, 6.235, -4.412], [-1.262, 5.346, -4.408], [-0.004, 2.673, -4.416], [-8.816, 8.904, -4.405], [-7.555, 9.791, -4.412], [-5.036, 6.231, -4.41], [-6.293, 8.906, -4.394], [-1.263, 1.785, -4.392], [-2.522, 6.234, -4.412], [-6.295, 5.342, -4.392], [-7.553, 7.121, -3.147], [-6.294, 8.011, -3.147], [-2.518, 7.121, -3.147], [-3.777, 4.451, -3.147], [-5.036, 7.121, -3.147], [-3.777, 8.011, -3.147], [-2.518, 3.561, -3.147], [-1.259, 4.451, -3.147], [-7.553, 10.682, -3.147], [-8.812, 8.011, -3.147], [0.0, 3.561, -3.147], [-1.259, 0.89, -3.147], [-6.294, 8.902, -1.888], [-7.553, 6.231, -1.888], [-3.777, 5.341, -1.888], [-2.518, 6.231, -1.888], [-6.294, 5.341, -1.888], [-5.036, 6.231, -1.888], [-1.259, 5.341, -1.888], [-2.518, 2.67, -1.888], [-8.812, 8.902, -1.888], [-7.553, 9.792, -1.888], [-1.259, 1.78, -1.888], [0.0, 2.67, -1.888], [-7.553, 7.121, -0.629], [-6.294, 8.011, -0.629], [-2.518, 7.121, -0.629], [-3.777, 4.451, -0.629], [-5.036, 7.121, -0.629], [-3.777, 8.011, -0.629], [-2.518, 3.561, -0.629], [-1.259, 4.451, -0.629], [-7.553, 10.682, -0.629], [-8.812, 8.011, -0.629], [0.0, 3.561, -0.629], [1.259, 4.451, -0.629], [-6.294, 8.902, 0.629], [-7.553, 6.231, 0.629], [-3.777, 5.341, 0.629], [-2.518, 6.231, 0.629], [-6.294, 5.341, 0.629], [-5.036, 6.231, 0.629], [-1.259, 5.341, 0.629], [-2.518, 2.67, 0.629], [-8.812, 8.902, 0.629], [-7.553, 9.792, 0.629], [-1.259, 1.78, 0.629], [0.0, 2.67, 0.629], [-7.553, 7.121, 1.888], [-6.294, 8.011, 1.888], [-2.518, 7.121, 1.888], [-3.777, 4.451, 1.888], [-5.036, 7.121, 1.888], [-3.777, 8.011, 1.888], [-2.518, 3.561, 1.888], [-1.259, 4.451, 1.888], [-7.553, 10.682, 1.888], [-8.812, 8.011, 1.888], [0.0, 3.561, 1.888], [1.259, 4.451, 1.888], [-6.294, 8.902, 3.147], [-7.553, 6.231, 3.147], [-3.777, 5.341, 3.147], [-2.518, 6.231, 3.147], [-6.294, 5.341, 3.147], [-5.036, 6.231, 3.147], [-1.259, 5.341, 3.147], [-2.518, 2.67, 3.147], [-8.812, 8.902, 3.147], [-7.553, 9.792, 3.147], [-1.259, 1.78, 3.147], [0.0, 2.67, 3.147], [-5.032, 7.12, 4.4], [0.003, 3.56, 4.406], [-0.006, -0.006, 4.402], [-6.291, 4.45, 4.397], [-7.56, 7.115, 4.404], [-1.248, 4.458, 4.398], [-2.509, 3.574, 4.405], [-3.765, 4.463, 4.408], [-5.023, 3.574, 4.41], [-8.819, 8.002, 4.41], [1.257, 4.447, 4.409], [-6.298, 7.998, 4.408], [-1.237, 5.357, 5.649], [-5.032, 6.238, 5.656], [-6.291, 5.341, 5.647], [-7.564, 9.774, 5.654], [-7.571, 6.207, 5.657], [-0.001, 2.668, 5.666], [-6.311, 8.877, 5.674], [1.249, 1.768, 5.673], [-2.485, 6.253, 5.67], [-2.501, 2.691, 5.672], [-3.752, 5.372, 5.657], [-1.258, 1.784, 5.67], [-1.23, 4.484, 6.895], [-3.768, 8.01, 6.902], [-7.569, 10.65, 6.906], [-5.041, 7.133, 6.906], [-7.598, 7.069, 6.921], [0.013, 3.562, 6.917], [-6.336, 7.959, 6.943], [-3.734, 4.507, 6.919], [-1.258, 0.888, 6.93], [-4.994, 3.611, 6.936], [-8.84, 7.978, 6.935], [-2.485, 3.604, 6.936], [-5.034, 6.24, 8.114], [-6.298, 5.327, 8.116], [-1.214, 5.403, 8.129], [-7.577, 9.745, 8.142], [-0.004, 2.645, 8.173], [-3.714, 5.434, 8.176], [-7.621, 6.134, 8.19], [1.239, 1.768, 8.204], [-2.479, 2.71, 8.21], [-2.454, 6.304, 8.215], [-1.261, 1.806, 8.207], [-6.357, 8.82, 8.221], [-1.176, 4.501, 9.301], [2.471, 3.543, 9.319], [-0.009, 3.579, 9.354], [-3.625, 4.571, 9.396], [1.252, 4.403, 9.408], [-7.725, 6.984, 9.419], [-8.889, 7.936, 9.44], [-5.982, 4.665, 9.431], [-2.42, 3.704, 9.446], [-5.362, 6.871, 9.443], [-4.837, 3.734, 9.506], [-6.507, 7.797, 9.516], [-4.425, 7.561, 10.15], [-5.679, 5.759, 10.258], [-1.032, 5.261, 10.395], [-7.591, 9.932, 10.439], [-3.554, 5.342, 10.543], [-7.827, 6.262, 10.609], [-0.101, 3.03, 10.621], [-1.251, 1.179, 10.776], [-8.934, 8.308, 10.836], [-2.382, 3.474, 10.864], [-6.518, 8.019, 10.926], [-4.856, 3.52, 10.936], [1.366, 3.067, 11.801], [-2.113, 5.367, 11.825], [-1.434, 2.5, 12.065], [-5.078, 8.281, 12.072], [-7.979, 7.396, 12.116], [-4.78, 5.038, 12.11], [-0.257, 4.352, 13.755], [-3.538, 6.819, 13.859], [-6.871, 9.223, 13.85], [0.218, 1.394, 13.859], [-6.361, 6.282, 13.925], [-3.165, 3.726, 13.887], [-4.773, 4.997, 15.592], [-1.862, 5.533, 15.54], [-8.157, 7.417, 15.579], [-5.187, 8.028, 15.587], [-1.453, 2.58, 15.558], [1.456, 3.219, 15.531], [-6.469, 6.228, 17.402], [-3.514, 6.774, 17.402], [0.216, 1.44, 17.427], [-6.921, 9.197, 17.417], [-3.104, 3.769, 17.408], [-0.184, 4.371, 17.424], [-8.147, 7.386, 19.18], [-5.2, 7.987, 19.117], [-1.458, 2.61, 19.215], [1.487, 3.217, 19.236], [-4.792, 5.004, 19.106], [-1.872, 5.577, 19.156], [-6.436, 6.18, 20.907], [-3.542, 6.784, 20.912], [0.239, 1.428, 20.936], [-6.857, 9.136, 20.916], [-3.166, 3.82, 20.917], [-0.224, 4.412, 20.93], [-8.119, 7.355, 22.744], [-5.176, 7.975, 22.791], [-1.48, 2.632, 22.741], [1.493, 3.215, 22.742], [-4.796, 5.005, 22.795], [-1.902, 5.584, 22.799]]}, "structure_relaxed_in_r2scan": {"lattice_angstrom": [[2.518, 3.561, 0.0], [-10.071, 7.121, 0.0], [2.782, -3.581, 36.96]], "species": ["Pd", "Pd", "Pd", "Pd", "Pd", "Pd", "Ti", "Ti", "Ti", "Ti", "Ti", "Ti", "O", "O", "O", "O", "O", "O", "O", "O", "O", "O", "O", "O", "C", "C", "C", "C", "C", "C", "C", "C", "C", "C", "C", "C", "C", "C", "C", "C", "C", "C", "C", "C", "C", "C", "C", "C", "C", "C", "C", "C", "C", "C", "C", "C", "C", "C", "C", "C", "C", "C", "C", "C", "C", "C", "C", "C", "C", "C", "C", "C", "C", "C", "C", "C", "C", "C", "C", "C", "C", "C", "C", "C", "C", "C", "C", "C", "C", "C", "C", "C", "C", "C", "C", "C", "C", "C", "C", "C", "C", "C", "C", "C", "C", "C", "C", "C", "C", "C", "C", "C", "C", "C", "C", "C", "C", "C", "C", "C", "C", "C", "C", "C", "C", "C", "C", "C", "C", "C", "C", "C", "C", "C", "C", "C", "C", "C", "C", "C", "C", "C", "C", "C", "C", "C", "C", "C", "C", "C", "C", "C", "C", "C", "C", "C", "C", "C", "C", "C", "C", "C", "C", "C", "C", "C", "C", "C", "C", "C", "C", "C", "C", "C", "C", "C", "C", "C", "C", "C", "C", "C", "C", "C", "C", "C", "C", "C", "C", "C", "C", "C", "C", "C", "C", "C", "C", "C", "C", "C", "C", "C", "C", "C", "O", "O", "O", "O", "O", "O", "O", "O", "O", "O", "O", "O", "Ti", "Ti", "Ti", "Ti", "Ti", "Ti", "Pd", "Pd", "Pd", "Pd", "Pd", "Pd", "Ti", "Ti", "Ti", "Ti", "Ti", "Ti", "Ti", "Ti", "Ti", "Ti", "Ti", "Ti", "Pd", "Pd", "Pd", "Pd", "Pd", "Pd", "Ti", "Ti", "Ti", "Ti", "Ti", "Ti", "Ti", "Ti", "Ti", "Ti", "Ti", "Ti"], "cartesian_positions_angstrom": [[-2.526, 5.046, -12.691], [-5.908, 7.419, -12.569], [0.873, 2.697, -12.58], [-8.818, 6.83, -12.512], [-2.089, 2.086, -12.539], [-5.491, 4.459, -12.476], [-4.064, 6.116, -10.832], [-0.968, 3.964, -10.833], [-0.339, 1.118, -10.645], [-7.553, 8.664, -10.63], [-3.847, 3.222, -10.678], [-7.26, 5.344, -10.53], [-7.466, 6.982, -9.65], [-5.012, 7.014, -9.578], [-2.36, 3.331, -9.587], [-3.945, 4.852, -9.502], [0.042, 3.254, -9.542], [-7.652, 10.342, -9.549], [-8.915, 8.596, -9.323], [-1.131, 5.147, -9.364], [-2.71, 6.653, -9.404], [-6.231, 8.81, -9.192], [-1.252, 1.574, -9.16], [-6.21, 5.26, -9.069], [-7.528, 7.18, -8.21], [-2.48, 3.654, -8.232], [-3.807, 4.431, -8.198], [-8.832, 7.962, -8.136], [-5.03, 7.201, -8.159], [-0.01, 3.582, -8.177], [-1.231, 4.513, -8.151], [2.498, 3.541, -8.156], [-2.563, 7.134, -8.126], [-6.28, 8.034, -8.086], [1.259, 4.417, -8.061], [-6.29, 4.466, -8.019], [-2.5, 2.679, -6.966], [-3.785, 5.35, -6.954], [-5.035, 6.22, -6.946], [1.247, 1.763, -6.917], [-7.548, 6.218, -6.944], [-0.009, 2.64, -6.95], [-7.562, 9.747, -6.938], [-1.245, 5.378, -6.928], [-2.524, 6.214, -6.929], [-6.292, 8.906, -6.878], [-1.263, 1.775, -6.882], [-6.293, 5.353, -6.843], [-2.513, 3.573, -5.692], [-3.78, 4.445, -5.686], [-7.556, 7.126, -5.676], [-8.822, 8.001, -5.664], [-1.252, 4.458, -5.678], [-5.034, 7.125, -5.665], [-7.563, 10.672, -5.669], [-0.004, 3.557, -5.676], [-6.294, 8.012, -5.644], [-2.522, 7.118, -5.665], [-1.266, 0.887, -5.646], [-6.295, 4.454, -5.625], [-3.776, 5.338, -4.416], [-2.519, 2.672, -4.415], [-7.554, 6.23, -4.407], [-1.258, 5.34, -4.412], [-0.007, 2.666, -4.409], [-8.82, 8.896, -4.407], [-7.559, 9.784, -4.406], [-5.034, 6.228, -4.407], [-6.295, 8.9, -4.397], [-1.264, 1.776, -4.4], [-2.516, 6.229, -4.408], [-6.294, 5.34, -4.389], [-7.553, 7.121, -3.147], [-6.294, 8.011, -3.147], [-2.518, 7.121, -3.147], [-3.777, 4.451, -3.147], [-5.036, 7.121, -3.147], [-3.777, 8.011, -3.147], [-2.518, 3.561, -3.147], [-1.259, 4.451, -3.147], [-7.553, 10.682, -3.147], [-8.812, 8.011, -3.147], [0.0, 3.561, -3.147], [-1.259, 0.89, -3.147], [-6.294, 8.902, -1.888], [-7.553, 6.231, -1.888], [-3.777, 5.341, -1.888], [-2.518, 6.231, -1.888], [-6.294, 5.341, -1.888], [-5.036, 6.231, -1.888], [-1.259, 5.341, -1.888], [-2.518, 2.67, -1.888], [-8.812, 8.902, -1.888], [-7.553, 9.792, -1.888], [-1.259, 1.78, -1.888], [0.0, 2.67, -1.888], [-7.553, 7.121, -0.629], [-6.294, 8.011, -0.629], [-2.518, 7.121, -0.629], [-3.777, 4.451, -0.629], [-5.036, 7.121, -0.629], [-3.777, 8.011, -0.629], [-2.518, 3.561, -0.629], [-1.259, 4.451, -0.629], [-7.553, 10.682, -0.629], [-8.812, 8.011, -0.629], [0.0, 3.561, -0.629], [1.259, 4.451, -0.629], [-6.294, 8.902, 0.629], [-7.553, 6.231, 0.629], [-3.777, 5.341, 0.629], [-2.518, 6.231, 0.629], [-6.294, 5.341, 0.629], [-5.036, 6.231, 0.629], [-1.259, 5.341, 0.629], [-2.518, 2.67, 0.629], [-8.812, 8.902, 0.629], [-7.553, 9.792, 0.629], [-1.259, 1.78, 0.629], [0.0, 2.67, 0.629], [-7.553, 7.121, 1.888], [-6.294, 8.011, 1.888], [-2.518, 7.121, 1.888], [-3.777, 4.451, 1.888], [-5.036, 7.121, 1.888], [-3.777, 8.011, 1.888], [-2.518, 3.561, 1.888], [-1.259, 4.451, 1.888], [-7.553, 10.682, 1.888], [-8.812, 8.011, 1.888], [0.0, 3.561, 1.888], [1.259, 4.451, 1.888], [-6.294, 8.902, 3.147], [-7.553, 6.231, 3.147], [-3.777, 5.341, 3.147], [-2.518, 6.231, 3.147], [-6.294, 5.341, 3.147], [-5.036, 6.231, 3.147], [-1.259, 5.341, 3.147], [-2.518, 2.67, 3.147], [-8.812, 8.902, 3.147], [-7.553, 9.792, 3.147], [-1.259, 1.78, 3.147], [0.0, 2.67, 3.147], [-5.038, 7.119, 4.403], [0.004, 3.559, 4.406], [-0.002, -0.007, 4.404], [-6.294, 4.448, 4.4], [-7.562, 7.111, 4.409], [-1.252, 4.455, 4.397], [-2.51, 3.566, 4.409], [-3.77, 4.456, 4.404], [-5.03, 3.565, 4.412], [-8.816, 8.006, 4.41], [1.26, 4.45, 4.409], [-6.302, 8.001, 4.41], [-1.244, 5.351, 5.648], [-5.036, 6.231, 5.656], [-6.296, 5.335, 5.652], [-7.563, 9.78, 5.659], [-7.569, 6.209, 5.667], [0.002, 2.667, 5.667], [-6.313, 8.882, 5.675], [1.253, 1.767, 5.674], [-2.498, 6.244, 5.675], [-2.506, 2.682, 5.673], [-3.762, 5.357, 5.66], [-1.256, 1.782, 5.675], [-1.237, 4.484, 6.898], [-3.775, 8.006, 6.904], [-7.568, 10.659, 6.91], [-5.042, 7.123, 6.908], [-7.588, 7.072, 6.933], [0.002, 3.56, 6.922], [-6.329, 7.966, 6.947], [-3.739, 4.497, 6.924], [-1.266, 0.886, 6.938], [-5.003, 3.606, 6.94], [-8.83, 7.981, 6.941], [-2.489, 3.597, 6.935], [-5.032, 6.238, 8.126], [-6.303, 5.32, 8.125], [-1.221, 5.391, 8.131], [-7.581, 9.752, 8.145], [-0.001, 2.652, 8.184], [-3.716, 5.419, 8.177], [-7.622, 6.138, 8.19], [1.237, 1.765, 8.215], [-2.486, 2.701, 8.215], [-2.456, 6.298, 8.221], [-1.259, 1.806, 8.213], [-6.36, 8.824, 8.234], [-1.187, 4.495, 9.308], [2.467, 3.541, 9.33], [-0.008, 3.577, 9.377], [-3.628, 4.562, 9.408], [1.249, 4.412, 9.415], [-7.719, 6.986, 9.429], [-8.885, 7.938, 9.46], [-5.99, 4.664, 9.439], [-2.426, 3.686, 9.453], [-5.356, 6.872, 9.45], [-4.846, 3.726, 9.515], [-6.496, 7.804, 9.526], [-4.424, 7.558, 10.161], [-5.692, 5.757, 10.25], [-1.061, 5.283, 10.368], [-7.624, 9.903, 10.412], [-3.563, 5.335, 10.54], [-7.829, 6.264, 10.6], [-0.075, 3.022, 10.625], [-1.264, 1.191, 10.774], [-8.939, 8.275, 10.839], [-2.383, 3.458, 10.864], [-6.495, 8.008, 10.928], [-4.872, 3.537, 10.936], [1.406, 3.117, 11.85], [-2.12, 5.391, 11.843], [-1.388, 2.527, 12.075], [-5.053, 8.262, 12.112], [-7.953, 7.407, 12.136], [-4.811, 5.057, 12.132], [-0.239, 4.396, 13.717], [-3.538, 6.814, 13.86], [-6.879, 9.265, 13.877], [0.251, 1.452, 13.909], [-6.367, 6.308, 13.96], [-3.132, 3.774, 13.934], [-4.766, 5.027, 15.594], [-1.834, 5.582, 15.537], [-8.136, 7.438, 15.61], [-5.179, 8.042, 15.61], [-1.433, 2.632, 15.564], [1.489, 3.265, 15.549], [-6.44, 6.237, 17.402], [-3.494, 6.798, 17.381], [0.236, 1.483, 17.394], [-6.892, 9.217, 17.409], [-3.09, 3.817, 17.373], [-0.17, 4.425, 17.393], [-8.133, 7.416, 19.14], [-5.171, 8.004, 19.107], [-1.438, 2.652, 19.16], [1.504, 3.26, 19.186], [-4.759, 5.024, 19.112], [-1.85, 5.614, 19.131], [-6.422, 6.209, 20.882], [-3.509, 6.805, 20.901], [0.249, 1.474, 20.887], [-6.85, 9.177, 20.87], [-3.124, 3.847, 20.908], [-0.197, 4.449, 20.895], [-8.109, 7.396, 22.657], [-5.175, 8.004, 22.716], [-1.45, 2.659, 22.684], [1.512, 3.252, 22.67], [-4.778, 5.03, 22.725], [-1.855, 5.619, 22.752]]}}], "run_times": ["structure search with the learned potential PET-MAD, 2 runs (258 to 263 atoms): 1,926 to 1,976 s each on 16 vCPUs (AMD EPYC).", "r²SCAN relaxation in our DFT code (258 atoms): 1,400 s on 16 vCPUs (AMD EPYC).", "r²SCAN single point in our DFT code (258 atoms): 1,101 s on 16 vCPUs (AMD EPYC)."]}